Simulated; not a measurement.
{"formula": "BaZnCr2O8", "space_group": "R-3", "property": "infrared spectrum", "method": {"name": "r²SCAN, from the harmonic vibrations at Γ and the Born charges", "program": "dft", "known_error": "In our tests of r²SCAN on 200 measured infrared and Raman lines of 41 crystals, half of the frequencies were within 1.6% and nine in ten within 7%, soft ones worst, but no intensity was compared with a measurement."}, "notes": ["By symmetry, the optical modes are 5Ag + 5Eg, seen in Raman spectra alone; and 6Au + 6Eu, seen in infrared spectra alone.", "Only a few kinds of bond are examined in naming a mode's motion, so it may also stretch others.", "The lines are at their harmonic, transverse frequencies. Stability away from Γ wasn't calculated. Intensities are areas, averaged over directions and for a mole of the formula as it's written. A relative one has the largest as 100, and is null where symmetry forbids the line. Brackets give the direction of the field that is absorbed. Only the main shares of the kinetic energy are given.", "The remaining notes are on the crystal's structure and ground state.", "In a chromate or an alkali metal's vanadate, the gap in r²SCAN can be too wide, as four were by 15 to 23% in our tests."], "values": {"infrared_active_lines": 12, "strongest_line_cm-1": 907, "its_intensity_km_per_mol": 3782, "total_intensity_km_per_mol": 6565, "highest_polar_longitudinal_frequency_cm-1": 988, "lines": [{"frequency_cm-1": 92, "symmetry": "Eu (⊥ c)", "relative_intensity": 3, "raman_active": false, "kinetic_energy": "Ba 64%, Zn 15%"}, {"frequency_cm-1": 97, "symmetry": "Au (∥ c)", "relative_intensity": 2, "raman_active": false, "kinetic_energy": "Ba 67%, O 19%"}, {"frequency_cm-1": 122, "symmetry": "Eg", "relative_intensity": null, "raman_active": true, "kinetic_energy": "O 62%, Cr 38%", "motion": "shifts CrO₄ groups"}, {"frequency_cm-1": 135, "symmetry": "Eu (⊥ c)", "relative_intensity": 3, "raman_active": false, "kinetic_energy": "O 77%, Zn 15%", "motion": "turns CrO₄ groups"}, {"frequency_cm-1": 169, "symmetry": "Au (∥ c)", "relative_intensity": 3, "raman_active": false, "kinetic_energy": "Zn 63%, O 29%"}, {"frequency_cm-1": 174, "symmetry": "Ag", "relative_intensity": null, "raman_active": true, "kinetic_energy": "Cr 50%, O 50%", "motion": "shifts CrO₄ groups"}, {"frequency_cm-1": 180, "symmetry": "Eg", "relative_intensity": null, "raman_active": true, "kinetic_energy": "O 93%", "motion": "turns CrO₄ groups"}, {"frequency_cm-1": 188, "symmetry": "Eu (⊥ c)", "relative_intensity": 14, "raman_active": false, "kinetic_energy": "Zn 52%, O 38%"}, {"frequency_cm-1": 278, "symmetry": "Au (∥ c)", "relative_intensity": 2, "raman_active": false, "kinetic_energy": "O 79%, Zn 17%", "motion": "turns CrO₄ groups"}, {"frequency_cm-1": 288, "symmetry": "Ag", "relative_intensity": null, "raman_active": true, "kinetic_energy": "O 93%", "motion": "turns CrO₄ groups"}, {"frequency_cm-1": 359, "symmetry": "Eu (⊥ c)", "relative_intensity": 0, "raman_active": false, "kinetic_energy": "O 96%", "motion": "bends CrO₄ groups"}, {"frequency_cm-1": 376, "symmetry": "Eg", "relative_intensity": null, "raman_active": true, "kinetic_energy": "O 97%", "motion": "bends CrO₄ groups"}, {"frequency_cm-1": 391, "symmetry": "Au (∥ c)", "relative_intensity": 3, "raman_active": false, "kinetic_energy": "O 75%, Cr 22%", "motion": "bends CrO₄ groups"}, {"frequency_cm-1": 397, "symmetry": "Ag", "relative_intensity": null, "raman_active": true, "kinetic_energy": "O 88%", "motion": "bends CrO₄ groups"}, {"frequency_cm-1": 420, "symmetry": "Eg", "relative_intensity": null, "raman_active": true, "kinetic_energy": "O 84%, Cr 16%", "motion": "bends CrO₄ groups"}, {"frequency_cm-1": 433, "symmetry": "Eu (⊥ c)", "relative_intensity": 3, "raman_active": false, "kinetic_energy": "O 79%, Cr 20%", "motion": "bends CrO₄ groups"}, {"frequency_cm-1": 889, "symmetry": "Eg", "relative_intensity": null, "raman_active": true, "kinetic_energy": "O 64%, Cr 36%", "motion": "stretches Cr–O antisymmetrically"}, {"frequency_cm-1": 899, "symmetry": "Au (∥ c)", "relative_intensity": 37, "raman_active": false, "kinetic_energy": "O 71%, Cr 29%", "motion": "stretches Cr–O antisymmetrically"}, {"frequency_cm-1": 907, "symmetry": "Eu (⊥ c)", "relative_intensity": 100, "raman_active": false, "kinetic_energy": "O 66%, Cr 34%", "motion": "stretches Cr–O antisymmetrically"}, {"frequency_cm-1": 910, "symmetry": "Au (∥ c)", "relative_intensity": 2, "raman_active": false, "kinetic_energy": "O 97%", "motion": "stretches Cr–O symmetrically"}, {"frequency_cm-1": 912, "symmetry": "Ag", "relative_intensity": null, "raman_active": true, "kinetic_energy": "O 100%", "motion": "stretches Cr–O symmetrically"}, {"frequency_cm-1": 953, "symmetry": "Ag", "relative_intensity": null, "raman_active": true, "kinetic_energy": "O 69%, Cr 31%", "motion": "stretches Cr–O antisymmetrically"}]}, "structure": {"cell": {"a": 5.033, "c": 21.864}, "sites": [["Ba", "3a", 0, 0, 0], ["Zn", "3b", 0, 0, 0.5], ["Cr", "6c", 0, 0, 0.2437], ["O", "6c", 0, 0, 0.3188], ["O", "18f", 0.0143, 0.3613, 0.8889]], "relaxed_in": "r²SCAN", "starting_structure": "a calculated one from the Alexandria database"}, "ground_state": {"method": "r²SCAN", "program": "dft", "energy_above_hull_meV_per_atom": 29, "magnetic_order": "none"}, "notes_on_the_results": {"notes": ["The Born charges, as means over directions and each element's atoms, are 2.72 for Ba, 2.88 for Zn, 3.24 for Cr and −1.51 for O. A line's dipole needn't follow from the mean Born charges, since their principal values run from −3.01 to −0.59 for O."]}, "run_times": {"this_property": ["r²SCAN DFPT Γ-point phonons, permittivity and Born charges with their ground state (12 atoms, 81 k-points, further k-points of its own for the field's response): 21 s on 16 vCPUs (Intel Xeon)."]}}